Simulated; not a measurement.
{"formula": "RhAsP", "space_group": "P2_1/c", "property": "electric field gradients and quadrupole couplings", "method": {"name": "r²SCAN", "program": "dft", "known_error": "In our tests on 74 crystals, 83 quadrupole couplings of various elements lay typically 10% from the measured ones, and within 25% four times in five, though small ones can be far off."}, "notes": ["The gradients are for atoms at rest. Vzz is the tensor's principal value of largest size. A coupling is the size of eQVzz/h, for the isotope's tabulated quadrupole moment Q (Stone, IAEA, INDC(NDS)-0833, 2021)."], "caution": "Some of these results are doubtful; see the notes after them.", "structure": {"cell": {"a": 5.92, "b": 5.962, "c": 6.033, "beta": 113.78}, "sites": [["Rh", "4e", 0.2382, 0.0067, 0.2139], ["As", "4e", 0.1673, 0.6243, 0.3114], ["P", "4e", 0.3435, 0.1254, 0.6265]], "relaxed_in": "r²SCAN", "starting_structure": "a guess, made by putting other elements into another crystal's structure, and relaxing or resizing it with learned potentials"}, "values": {"sites": {"Rh": {"Vzz_1e21_V_per_m2": 7.3, "asymmetry": 0.8}, "As": {"Vzz_1e21_V_per_m2": -15.6, "asymmetry": 0.78, "Vzz_axis": "at 86° to its shortest bond (to P)", "isotope": "75As", "quadrupole_coupling_size_MHz": 117, "highest_NQR_line_MHz": 64.4}, "P": {"Vzz_1e21_V_per_m2": 4.11, "asymmetry": 0.87}}}, "ground_state": {"method": "r²SCAN", "program": "dft", "energy_above_hull_meV_per_atom": 43, "magnetic_order": "none"}, "notes_on_the_results": {"notes": ["By Löwdin's projections, As's p orbital along the axis of Vzz holds 1.25 electrons, and the two across it 1.03 each on average. These counts move charge from anions to cations, so they compare only between sites with like neighbours, and to about 0.03 electron. In our tests such counts followed large changes of a gradient, but not always those of about 10%.", "Where the asymmetry is near 1, Vzz's sign and axis say little.", "The remaining notes are on the crystal's structure and ground state.", "Another structure of this formula, one from Alexandria in space group P2_1, lies 31 meV per atom below the crystal.", "In r²SCAN, a gap as narrow as this crystal's is often half the real one, or less."]}, "run_times": {"this_property": ["r²SCAN single point with electric field gradients (12 atoms, 192 k-points): 19 s on 4 vCPUs (AMD EPYC).", "r²SCAN single point (12 atoms, 192 k-points): 36 s on 4 vCPUs (AMD EPYC).", "Together these used 3.7 vCPU-minutes."]}}